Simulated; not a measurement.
{"formula": "Sc2MgGa2", "space_group": "P4/mbm", "property": "relaxed structure and formation energy", "method": {"name": "r²SCAN", "program": "dft", "known_error": "On alloys and other crystals with few anions or none in our tests, it missed measured formation enthalpies by 0.05 eV per atom and volumes by 1.5% on average."}, "notes": ["A learned potential took the relaxation's first steps, and DFT finished it. No distortion of lower symmetry was looked for, except any that an order of spins or orbitals brings, so the crystal may be unstable against one.", "The hull is built from a list of measured and predicted phases of these elements, in the same method. Most of those were relaxed by a learned potential and then loosely by DFT, which in a few left the potential's cell as it was.", "In our tests the cohesive energies of 22 transition metals missed by 0.4 eV per atom on average, and a compound carries its elements' errors in proportion.", "The states at the Fermi level are averaged over about 0.1 eV.", "Our list of phases has no other structure of this formula, so none was compared."], "values": {"formation_energy_eV_per_atom": -0.57, "energy_above_hull_meV_per_atom": 0, "cohesive_energy_eV_per_atom": 3.66, "band_gap_eV": 0.0, "states_at_fermi_level_per_eV_per_atom": 0.63, "unenhanced_sommerfeld_coefficient_mJ_per_K2_per_mol_of_atoms": 1.49, "density_g_per_cm3": 4.24, "volume_Å3_per_atom": 19.88, "magnetic_order": "none", "dimensions_of_bonding": 3, "is_polar": false, "nearest_neighbours_Å": {"Ga–Ga": 2.51, "Sc–Ga": 2.82, "Mg–Ga": 2.84}, "neighbours": {"Sc": "6 Ga (2 at 2.82 and 4 at 2.90 Å), 4 Mg at 3.28 Å and 1 Sc at 3.53 Å", "Mg": "4 Ga at 2.84 Å and 8 Sc at 3.28 Å [distorted cuboctahedron]", "Ga": "1 Ga at 2.51 Å, 6 Sc (2 at 2.82 and 4 at 2.90 Å) and 2 Mg at 2.84 Å"}, "shortest_distances_of_other_pairs_Å": {"Mg–Mg": 3.87}, "lowest_mixture_of_other_formulas": [{"formula": "ScMgGa", "space_group": "P6_3/mmc", "share_of_atoms": 0.6, "formation_energy_eV_per_atom": -0.482, "structure_is_from": "OQMD"}, {"formula": "ScGa", "space_group": "Cmcm", "share_of_atoms": 0.4, "formation_energy_eV_per_atom": -0.683, "structure_is_from": "the Materials Project"}], "energy_above_that_mixture_meV_per_atom": -8}, "measured": ["Measured at an unlisted temperature: a = 7.158 Å and c = 3.917 Å (Sahlberg and Andersson, Acta Crystallographica C, 2009; COD 2016995). The relaxed volume is 1.0% smaller. In the measured cell, the relaxed fractional coordinates put every atom within 0.02 Å of its measured place.", "Measured: volume 20.07 Å³/atom (293 K, diffraction)."], "structure": {"cell": {"a": 7.171, "c": 3.865}, "sites": [["Sc", "4g", 0.1741, 0.6741, 0], ["Mg", "2b", 0, 0, 0.5], ["Ga", "4h", 0.3761, 0.8761, 0.5]], "relaxed_in": "r²SCAN", "before_relaxation": {"source": "a measured one from the Crystallography Open Database", "space_group": "P4/mbm", "cell": {"a": 7.158, "c": 3.917}, "sites": [["Sc", "4g", 0.1731, 0.6731, 0], ["Mg", "2b", 0, 0, 0.5], ["Ga", "4h", 0.3748, 0.8748, 0.5]]}}, "notes_on_the_results": {"notes": ["The formation energy is relative to hcp Sc (ferromagnetic in r²SCAN, unlike the real metal; the moments lower it by about 40 meV per atom), hcp Mg and α-Ga.", "The relaxed crystal is itself among the listed phases, one from the Materials Project, and the Materials Project or the COD lists a sample in its space group.", "No lower state came from starting with parallel or opposed spins."]}, "run_times": {"relaxation_and_ground_state": ["r²SCAN single point, 9 runs (10 atoms): from 4 s (160 k-points, light settings) to 54 s (160 k-points, spin-polarised, light settings) on 4 vCPUs (AMD EPYC), summing to 2.6 min.", "r²SCAN single point, 3 runs (20 atoms, 96 k-points, spin-polarised, light settings): 12 to 15 s each on 16 vCPUs (AMD EPYC), summing to 41 s.", "r²SCAN relaxation (10 atoms, 180 k-points, 5 steps): 22 s on 4 vCPUs (AMD EPYC).", "r²SCAN single point with band energies (10 atoms, 216 k-points, bands at 138 k-points): 11 s on 16 vCPUs (Intel Xeon).", "Together these used 26 vCPU-minutes."]}}